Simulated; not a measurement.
{"formula": "Er2Be2GeO7", "space_group": "P-42_1m", "property": "shifts of the vibrations at Γ with pressure", "method": {"name": "harmonic modes at Γ, from force constants by perturbation theory in r²SCAN, in cells with 2% less and more volume, with the shape and atoms relaxed", "program": "Our DFT code, with our own scripts for the modes and their slopes", "known_error": "In our tests on 14 insulators without moments, half of 62 measured slopes, all under 10 cm⁻¹ per GPa, were met within 0.4, and nine in ten within 1.1."}, "notes": ["A Grüneisen parameter is −d ln ν/d ln V, and a slope is that times the frequency over the bulk modulus, both at zero pressure and 0 K.", "In our tests, two codes' Grüneisen parameters differed by up to 0.15 for lines above 170 cm⁻¹, and mostly by up to 0.4 for those from 90 to 150, and none under 90 was compared. For a line near 90 cm⁻¹ that pressure softens fast, they were −5.9 and −4.4.", "Polar modes are taken at their transverse frequencies.", "Our tests of these vibrations against measurement had no crystal with a partly filled 4f shell in the core.", "The remaining notes are on the crystal's structure and ground state.", "Er is calculated as trivalent, with its 4f electrons held in the core, so their moment and levels are left out. Its PAW file is pslibrary's, regenerated with an added f projector that was set by agreement with VASP.", "The gap in r²SCAN is usually too narrow, but the 4f levels that are left out, above all Pr's and Tb's, can really lie inside a wide gap, and make the real one narrower still."], "values": {"highest_mode_slope_cm-1_per_GPa": 8.5, "highest_mode_gruneisen_parameter": 1.47, "least_gruneisen_parameter_of_modes_from_50_cm-1": 0.59, "modes": [{"frequency_cm-1": 85, "symmetry": "E", "allowed_in": "Raman and infrared", "gruneisen_parameter": 3.2, "slope_cm-1_per_GPa": 1.6, "kinetic_energy_and_motion": "Er 83%"}, {"frequency_cm-1": 87, "symmetry": "B1", "allowed_in": "Raman", "gruneisen_parameter": 3.2, "slope_cm-1_per_GPa": 1.6, "kinetic_energy_and_motion": "Er 94%"}, {"frequency_cm-1": 100, "symmetry": "A2", "allowed_in": "neither Raman nor infrared", "gruneisen_parameter": 5.3, "slope_cm-1_per_GPa": 3.1, "kinetic_energy_and_motion": "Er 86%"}, {"frequency_cm-1": 104, "symmetry": "A1", "allowed_in": "Raman", "gruneisen_parameter": 3.4, "slope_cm-1_per_GPa": 2.0, "kinetic_energy_and_motion": "Er 99%"}, {"frequency_cm-1": 122, "symmetry": "E", "allowed_in": "Raman and infrared", "gruneisen_parameter": 1.6, "slope_cm-1_per_GPa": 1.2, "kinetic_energy_and_motion": "Er 75%"}, {"frequency_cm-1": 153, "symmetry": "A1", "allowed_in": "Raman", "gruneisen_parameter": 1.2, "slope_cm-1_per_GPa": 1.1, "kinetic_energy_and_motion": "Er 92%"}, {"frequency_cm-1": 166, "symmetry": "E", "allowed_in": "Raman and infrared", "gruneisen_parameter": 2.7, "slope_cm-1_per_GPa": 2.6, "kinetic_energy_and_motion": "Er 43%, O 29%, Ge 24%"}, {"frequency_cm-1": 181, "symmetry": "B1", "allowed_in": "Raman", "gruneisen_parameter": 1.01, "slope_cm-1_per_GPa": 1.1, "kinetic_energy_and_motion": "Ge 65%, O 29%"}, {"frequency_cm-1": 185, "symmetry": "B2", "allowed_in": "Raman and infrared", "gruneisen_parameter": 1.33, "slope_cm-1_per_GPa": 1.4, "kinetic_energy_and_motion": "Er 79%"}, {"frequency_cm-1": 200, "symmetry": "E", "allowed_in": "Raman and infrared", "gruneisen_parameter": 1.0, "slope_cm-1_per_GPa": 1.2, "kinetic_energy_and_motion": "Ge 48%, O 27%, Er 22%"}, {"frequency_cm-1": 211, "symmetry": "B2", "allowed_in": "Raman and infrared", "gruneisen_parameter": 1.45, "slope_cm-1_per_GPa": 1.8, "kinetic_energy_and_motion": "Er 45%, Ge 34%, O 21%"}, {"frequency_cm-1": 250, "symmetry": "E", "allowed_in": "Raman and infrared", "gruneisen_parameter": 1.53, "slope_cm-1_per_GPa": 2.2, "kinetic_energy_and_motion": "O 76%"}, {"frequency_cm-1": 261, "symmetry": "A2", "allowed_in": "neither Raman nor infrared", "gruneisen_parameter": 1.5, "slope_cm-1_per_GPa": 2.3, "kinetic_energy_and_motion": "O 80%"}, {"frequency_cm-1": 268, "symmetry": "E", "allowed_in": "Raman and infrared", "gruneisen_parameter": 1.22, "slope_cm-1_per_GPa": 1.9, "kinetic_energy_and_motion": "O 93%"}, {"frequency_cm-1": 273, "symmetry": "B1", "allowed_in": "Raman", "gruneisen_parameter": 1.08, "slope_cm-1_per_GPa": 1.7, "kinetic_energy_and_motion": "O 94%"}, {"frequency_cm-1": 287, "symmetry": "A1", "allowed_in": "Raman", "gruneisen_parameter": 1.96, "slope_cm-1_per_GPa": 3.3, "kinetic_energy_and_motion": "O 88%"}, {"frequency_cm-1": 304, "symmetry": "E", "allowed_in": "Raman and infrared", "gruneisen_parameter": 0.7, "slope_cm-1_per_GPa": 1.2, "kinetic_energy_and_motion": "O 78%"}, {"frequency_cm-1": 306, "symmetry": "A2", "allowed_in": "neither Raman nor infrared", "gruneisen_parameter": 1.26, "slope_cm-1_per_GPa": 2.3, "kinetic_energy_and_motion": "O 96%"}, {"frequency_cm-1": 315, "symmetry": "B2", "allowed_in": "Raman and infrared", "gruneisen_parameter": 0.71, "slope_cm-1_per_GPa": 1.3, "kinetic_energy_and_motion": "O 57%, Ge 24%"}, {"frequency_cm-1": 319, "symmetry": "A1", "allowed_in": "Raman", "gruneisen_parameter": 1.06, "slope_cm-1_per_GPa": 2.0, "kinetic_energy_and_motion": "O 88%"}, {"frequency_cm-1": 331, "symmetry": "E", "allowed_in": "Raman and infrared", "gruneisen_parameter": 0.88, "slope_cm-1_per_GPa": 1.7, "kinetic_energy_and_motion": "O 74%, Ge 22%"}, {"frequency_cm-1": 342, "symmetry": "B1", "allowed_in": "Raman", "gruneisen_parameter": 1.09, "slope_cm-1_per_GPa": 2.2, "kinetic_energy_and_motion": "O 91%"}, {"frequency_cm-1": 356, "symmetry": "A1", "allowed_in": "Raman", "gruneisen_parameter": 1.15, "slope_cm-1_per_GPa": 2.4, "kinetic_energy_and_motion": "O 94%"}, {"frequency_cm-1": 357, "symmetry": "E", "allowed_in": "Raman and infrared", "gruneisen_parameter": 1.33, "slope_cm-1_per_GPa": 2.8, "kinetic_energy_and_motion": "O 89%"}, {"frequency_cm-1": 384, "symmetry": "B2", "allowed_in": "Raman and infrared", "gruneisen_parameter": 1.24, "slope_cm-1_per_GPa": 2.8, "kinetic_energy_and_motion": "O 94%"}, {"frequency_cm-1": 393, "symmetry": "E", "allowed_in": "Raman and infrared", "gruneisen_parameter": 0.97, "slope_cm-1_per_GPa": 2.2, "kinetic_energy_and_motion": "O 85%"}, {"frequency_cm-1": 446, "symmetry": "B2", "allowed_in": "Raman and infrared", "gruneisen_parameter": 1.1, "slope_cm-1_per_GPa": 2.9, "kinetic_energy_and_motion": "O 86%"}, {"frequency_cm-1": 472, "symmetry": "A2", "allowed_in": "neither Raman nor infrared", "gruneisen_parameter": 0.83, "slope_cm-1_per_GPa": 2.3, "kinetic_energy_and_motion": "O 97%"}, {"frequency_cm-1": 476, "symmetry": "B1", "allowed_in": "Raman", "gruneisen_parameter": 0.59, "slope_cm-1_per_GPa": 1.6, "kinetic_energy_and_motion": "O 91%"}, {"frequency_cm-1": 489, "symmetry": "A1", "allowed_in": "Raman", "gruneisen_parameter": 0.96, "slope_cm-1_per_GPa": 2.7, "kinetic_energy_and_motion": "O 98%"}, {"frequency_cm-1": 489, "symmetry": "E", "allowed_in": "Raman and infrared", "gruneisen_parameter": 0.9, "slope_cm-1_per_GPa": 2.6, "kinetic_energy_and_motion": "O 83%"}, {"frequency_cm-1": 496, "symmetry": "B2", "allowed_in": "Raman and infrared", "gruneisen_parameter": 0.99, "slope_cm-1_per_GPa": 2.9, "kinetic_energy_and_motion": "O 92%"}, {"frequency_cm-1": 536, "symmetry": "E", "allowed_in": "Raman and infrared", "gruneisen_parameter": 1.1, "slope_cm-1_per_GPa": 3.4, "kinetic_energy_and_motion": "O 84%"}, {"frequency_cm-1": 594, "symmetry": "E", "allowed_in": "Raman and infrared", "gruneisen_parameter": 1.1, "slope_cm-1_per_GPa": 3.8, "kinetic_energy_and_motion": "O 59%, Be 41%"}, {"frequency_cm-1": 631, "symmetry": "B1", "allowed_in": "Raman", "gruneisen_parameter": 1.14, "slope_cm-1_per_GPa": 4.2, "kinetic_energy_and_motion": "Be 86%; stretches Be–O"}, {"frequency_cm-1": 635, "symmetry": "B2", "allowed_in": "Raman and infrared", "gruneisen_parameter": 0.99, "slope_cm-1_per_GPa": 3.7, "kinetic_energy_and_motion": "O 98%"}, {"frequency_cm-1": 643, "symmetry": "A1", "allowed_in": "Raman", "gruneisen_parameter": 0.89, "slope_cm-1_per_GPa": 3.3, "kinetic_energy_and_motion": "O 96%"}, {"frequency_cm-1": 649, "symmetry": "A2", "allowed_in": "neither Raman nor infrared", "gruneisen_parameter": 0.95, "slope_cm-1_per_GPa": 3.6, "kinetic_energy_and_motion": "Be 67%, O 32%"}, {"frequency_cm-1": 681, "symmetry": "E", "allowed_in": "Raman and infrared", "gruneisen_parameter": 0.8, "slope_cm-1_per_GPa": 3.2, "kinetic_energy_and_motion": "Be 71%, O 26%; stretches Be–O"}, {"frequency_cm-1": 759, "symmetry": "A1", "allowed_in": "Raman", "gruneisen_parameter": 1.08, "slope_cm-1_per_GPa": 4.8, "kinetic_energy_and_motion": "Be 72%, O 28%; stretches Be–O"}, {"frequency_cm-1": 780, "symmetry": "E", "allowed_in": "Raman and infrared", "gruneisen_parameter": 1.18, "slope_cm-1_per_GPa": 5.4, "kinetic_energy_and_motion": "O 74%, Be 16%"}, {"frequency_cm-1": 781, "symmetry": "E", "allowed_in": "Raman and infrared", "gruneisen_parameter": 1.38, "slope_cm-1_per_GPa": 6.3, "kinetic_energy_and_motion": "O 59%, Be 35%; stretches Be–O"}, {"frequency_cm-1": 795, "symmetry": "B1", "allowed_in": "Raman", "gruneisen_parameter": 1.16, "slope_cm-1_per_GPa": 5.4, "kinetic_energy_and_motion": "O 85%"}, {"frequency_cm-1": 798, "symmetry": "B2", "allowed_in": "Raman and infrared", "gruneisen_parameter": 1.09, "slope_cm-1_per_GPa": 5.1, "kinetic_energy_and_motion": "Be 79%, O 19%; stretches Be–O"}, {"frequency_cm-1": 843, "symmetry": "E", "allowed_in": "Raman and infrared", "gruneisen_parameter": 0.94, "slope_cm-1_per_GPa": 4.7, "kinetic_energy_and_motion": "O 68%, Be 23%"}, {"frequency_cm-1": 846, "symmetry": "B2", "allowed_in": "Raman and infrared", "gruneisen_parameter": 1.08, "slope_cm-1_per_GPa": 5.3, "kinetic_energy_and_motion": "O 85%"}, {"frequency_cm-1": 864, "symmetry": "A2", "allowed_in": "neither Raman nor infrared", "gruneisen_parameter": 0.9, "slope_cm-1_per_GPa": 4.5, "kinetic_energy_and_motion": "O 80%, Be 19%"}, {"frequency_cm-1": 866, "symmetry": "A1", "allowed_in": "Raman", "gruneisen_parameter": 1.11, "slope_cm-1_per_GPa": 5.6, "kinetic_energy_and_motion": "O 78%, Be 21%; stretches Be–O"}, {"frequency_cm-1": 911, "symmetry": "A1", "allowed_in": "Raman", "gruneisen_parameter": 1.16, "slope_cm-1_per_GPa": 6.2, "kinetic_energy_and_motion": "Be 78%, O 22%; stretches Be–O"}, {"frequency_cm-1": 921, "symmetry": "B2", "allowed_in": "Raman and infrared", "gruneisen_parameter": 1.19, "slope_cm-1_per_GPa": 6.4, "kinetic_energy_and_motion": "Be 84%; stretches Be–O"}, {"frequency_cm-1": 993, "symmetry": "E", "allowed_in": "Raman and infrared", "gruneisen_parameter": 1.47, "slope_cm-1_per_GPa": 8.5, "kinetic_energy_and_motion": "O 52%, Be 47%; stretches Be–O"}], "bulk_modulus_GPa": 171, "percent_change_of_axes_for_1_percent_of_volume": {"a": 0.32, "c": 0.36}}, "structure": {"cell": {"a": 7.332, "c": 4.75}, "sites": [["Er", "4e", 0.1578, 0.6578, 0.4939], ["Be", "4e", 0.3643, 0.8643, 0.0498], ["Ge", "2a", 0, 0, 0], ["O", "2c", 0, 0.5, 0.8104], ["O", "4e", 0.3577, 0.8577, 0.7177], ["O", "8f", 0.0822, 0.1706, 0.78]], "relaxed_in": "r²SCAN", "starting_structure": "a measured one from the Crystallography Open Database"}, "ground_state": {"method": "r²SCAN", "program": "our DFT code", "energy_above_hull_meV_per_atom": 0, "magnetic_order_without_4f_moments": "none"}, "notes_on_the_results": {"notes": ["A separate calculation of its harmonic spectrum, by frozen waves, found no imaginary mode at its own wavevectors."]}, "run_times": {"this_property": ["Our DFT code, r²SCAN relaxation in a fixed cell, 5 runs (24 atoms, 144 k-points): from 14 s (1 step) to 33 s (4 steps) on 16 vCPUs (AMD EPYC), summing to 1.9 min.", "Our DFT code, r²SCAN DFPT Γ-point phonons with their ground state, 3 runs (24 atoms, 48 k-points): 6.3 to 8.6 min each on 16 vCPUs (Intel Xeon), summing to 23 min.", "Together these used 6.7 vCPU-hours."]}}